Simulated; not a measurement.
{"formula": "LaF3", "space_group": "P-3c1", "property": "refractive index and optical absorption", "method": {"name": "r²SCAN by independent particles, moved to HSE06's gap, without excitons, local fields, phonons or spin–orbit coupling", "program": "dft", "known_error": "In our tests on 54 crystals with direct gaps over 1.2 eV, it missed the refractive index measured below the gap by 3% on average, while Abbe numbers were about a quarter too high, and absorption near the edge was often only half the measured."}, "notes": ["r²SCAN misplaces the f levels of La, so the transitions from or to them are unreliable.", "The onsets rest on HSE06's gap, which is too narrow in such halides, and leave out excitons, which lower a real edge and so take back part of that error. In our tests on five, that gap lay from 1.5 eV under the measured edge of absorption to 0.3 above it.", "The remaining notes are on the crystal's structure and ground state.", "The gap of a halide in r²SCAN is typically 25 to 35% too narrow, by our tests."], "caution": "Some of these results are doubtful; see the notes after them.", "structure": {"cell": {"a": 7.184, "c": 7.349}, "sites": [["La", "6f", 0.3419, 0, 0.25], ["F", "2a", 0, 0, 0.25], ["F", "4d", "1/3", "2/3", 0.1828], ["F", "12g", 0.0561, 0.3677, 0.9188]], "relaxed_in": "r²SCAN", "starting_structure": "a measured one from the Crystallography Open Database"}, "values": {"refractive_index_at_long_wavelengths": 1.59, "electronic_permittivity": 2.51, "refractive_index_at_589_nm": 1.59, "birefringence_at_long_wavelengths": 0.002, "birefringence_at_589_nm": 0.002, "abbe_number": 110, "onset_of_direct_absorption_at_1_per_μm_eV": 9.91, "onset_above_band_gap_eV": 0.14, "onset_of_direct_absorption_at_10_per_μm_eV": 10.05, "direct_absorption_at_589_nm_per_μm": 0, "efficiency_of_an_ideal_solar_cell_0.5_μm_thick_by_direct_absorption_percent": 0.0}, "measured": ["The measured optical gap is about 10.1 eV, at room temperature, from a Tauc plot of absorption, taken here to be of the form with space group P-3c1 (Cadatal-Raduban et al., “Investigation of LaF₃ as a vacuum ultraviolet emitter for scintillator and laser applications”).", "A measured optical gap includes the effect of vibrations, which usually narrow it, by as much as 1 eV in the widest gaps. The exciton's binding lowers it too, and only some calculations include that. It can lie above a calculated one where the gap is indirect or forbidden, or where it is read from a Tauc plot, which depends on the kind of transition that is assumed.", "Measured: refractive index 1.6 (tysonite, single crystal).", "Measured: refractive index 1.615 (single crystal, at 442 nm, 300 K).", "Measured: refractive index 1.6 (single crystal, at 550 nm, birefringent)."], "ground_state": {"method": "r²SCAN", "program": "dft", "energy_above_hull_meV_per_atom": 0, "magnetic_order": "none"}, "notes_on_the_results": {"notes": ["Every transition is moved up by 2.72 eV, which makes the least direct gap 9.78 eV, as in HSE06. That is also its band gap.", "The transition across r²SCAN's least direct gap, at Γ, is forbidden or nearly so: its Kane energy 2|p|²/m is under 0.01 eV. The first transition at that point whose mean Kane energy is 1 eV or more lies 0.74 eV higher.", "Up to 17 eV, the mean ε₂, smoothed, has peaks of 1.9 at 10.4 eV and 5.4 at 13.6 eV.", "Spin–orbit coupling, which is left out, narrows the least direct gap by 0.09 eV, and may move the onsets by as much."]}, "run_times": {"this_property": ["HSE06 single point (24 atoms, 18 k-points): 31 s on 16 vCPUs (AMD EPYC).", "r²SCAN single point with independent-particle optics, 2 runs (24 atoms, 4×4×4 k-mesh): 22 s (1 k-point for the optics, 125 empty bands) and 8.5 min (153 empty bands) on 4 vCPUs (AMD EPYC).", "Together these used 44 vCPU-minutes."]}}